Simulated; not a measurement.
{"formula": "V3Mo", "space_group": "Fm-3m", "property": "magnetic ground state among collinear orders", "method": {"name": "r²SCAN", "program": "dft", "known_error": "On metals of V to Ni other than oxides and halides in our tests, it told rightly whether a magnet has a net moment or is an antiferromagnet in 82 of 96, made strong magnets' net moments 14% too large on average, and gave moments to 13 of 22 that have no magnetic order. Its competing phases and elements may have used any of our builds. Put on one zero, their energies agreed within 0.13 meV per atom in nine of ten, but about one magnetic run in fifty ended in another state."}, "notes": ["The moments are spins alone, and a site's is that within a sphere whose radius is about 0.4 of its atom's shortest bond.", "A label such as V1 counts that element's sites, in the structure's order.", "Plain r²SCAN's moments in the antiferromagnetic metals that we tested were about right where the measured ones are large, but 1 to 2 μB too high where those are about 2 μB or less. Plain r²SCAN also gives moments, small or large, to many metals that have no magnetic order."], "caution": "Some of these results are doubtful; see the notes after them.", "values": {"magnetic_order": "antiferromagnetic", "kind_of_order_is_decided_in_this_method": true, "net_moment_μB_per_formula_unit": 0.0, "site_moments_μB": {"V1": [0.95, -0.95], "V2": [0.35, -0.35]}, "list_of_orders": [{"order": "the ground state's order (spins opposed in 3/4 of the V1–V2 pairs at 2.62 Å)", "energy_meV_per_magnetic_atom": -7.0}, {"order": "no moments", "energy_meV_per_magnetic_atom": 0}]}, "structure": {"cell": {"a": 6.06}, "sites": [["V", "4a", 0, 0, 0], ["V", "8c", 0.25, 0.25, 0.25], ["Mo", "4b", 0.5, 0.5, 0.5]], "relaxed_in": "r²SCAN", "starting_structure": "a calculated one from the Open Quantum Materials Database"}, "ground_state": {"method": "r²SCAN", "program": "dft", "energy_above_hull_meV_per_atom": 14}, "notes_on_the_results": {"notes": ["By their coarse meshes of k-points, the list's energies can be several meV off.", "Another structure of this formula, one from OQMD in space group Cmcm, lies 6 meV per atom below the crystal.", "Spins are opposed in half of the V1–V1 pairs at 4.29 Å and in all at 6.06 Å. The spins form alternating (111) layers, 3.5 Å apart. DFT often gives a metal weak moments that the real one lacks, so this one's may not be real.", "This is the lowest state found from eight collinear starts. The list's distances and energies, per magnetic atom, are from rougher runs with fewer k-points, on the structure relaxed from parallel spins. With the two compared states relaxed and with the full k-points, this state lies 13.7 meV per magnetic atom below parallel spins. The atoms that count as magnetic here are 1/3 of the V.", "In its magnetic order, a distortion strains the crystal by up to 1.2%, which is averaged out in the structure that is given."]}}